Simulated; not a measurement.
{"molecule": "(CH2SiCl2)2", "what": "The cross section and rate for the ionisation of 1,1,3,3-tetrachloro-1,3-disilacyclobutane by electrons, with its polarisability, in the gas", "formula": "C2H4Cl4Si2", "smiles": "Cl[Si]1(Cl)C[Si](Cl)(Cl)C1", "about": "Each species is calculated as one molecule in vacuum, in its lowest form found. Molecules are chosen to fill series, and some have never been made.", "series": ["The ions of carbosilanes, in the gas"], "method": {"structure": "The lowest form found of the neutral, a singlet, from starts that the learned potential OrbMol-v2 proposed. It was relaxed in ωB97X-D3(BJ), in PySCF.", "cross_section": "The binary-encounter-Bethe (BEB) model of Kim and Rudd (Phys. Rev. A 50, 3954), a formula with no fitted constant, on the binding and kinetic energies of Hartree–Fock orbitals from PySCF 2.15.1. Those are in def2-TZVP. The level with the largest share (97%) of the orbital that ωB97X-D3(BJ)'s ion lacks is moved to ωB97M-V's vertical ionisation energy, as is any that lies above that, and the others keep Hartree–Fock's energies, which are often too deep. The rates depend strongly on those levels, so they're rougher than the peak. It's the total over all the ions that a collision gives, but leaves out excitation followed by autoionisation. Orbitals of like energies are listed together. Atoms beyond Ne have that basis uncontracted, and SBKJC core potentials, after Huo and Kim (Chem. Phys. Lett. 319, 576). Ionisation from those cores is left out.", "on_G₀W₀'s_levels": "The same sum, on ωB97X-D3(BJ)'s orbitals in that basis, with their binding energies from PySCF's G₀W₀ (density-fitted, by analytic continuation), and with no level moved. Each estimates a band of the photoelectron spectrum, without spin–orbit coupling, though beyond about 20 eV a real band often breaks up into satellites. Levels that DFT puts deeper than 40 eV only keep DFT's energies, and are marked so. A level's make-up is Löwdin's, in the free atoms' orbitals.", "dipole_and_polarisability": "ωB97M-V without its VV10 term, in PySCF, with all electrons in x2c-TZVPPall and diffuse functions. The polarisability is the electronic part alone, from the dipole in small static fields."}, "checks_against_measurements": ["On 13 measured peak cross sections of main-group molecules (etchants, CO2 and halides of Si, Ga, Ge and Sn), BEB on Hartree–Fock's levels is off by a mean of 1.54 Å² (20.6%), and it misses the limits that were set beforehand (20% in values, 50% in their differences, and 85% of those with the right sign). Its mean signed error is -9.8%, and its largest is 3.71 Å². Its differences between related molecules are 38% off, and 10 of the 11 that are clearly not zero have the right sign. On those 13, BEB on G₀W₀'s levels is off by 22.7%, and misses the limits too. On 7 more (alcohols, oxides of nitrogen and C2H2), which are too few to judge, the two are off by 12.5% and 20.6%, or 16.1% and 19.5% with a rough value for SiMe4.", "The rates, and the cross sections away from the peak, aren't checked.", "On 240 measured photoelectron bands up to 20 eV, of 50 small closed-shell molecules with no metal (matched in order), G₀W₀ is off by a mean of 0.24 eV (1.6%) and at most 1.0 eV, which passes the limit of 3% that was set beforehand. On 58 measured first bands of closed shells, many with heavy atoms, G₀W₀ is off by a mean of 0.15 eV (1.3%) and at most 0.5 eV, which passes the limit of 3% that was set beforehand. Radicals' aren't checked.", "On 16 measured polarisabilities (of hydrides, halides, three metallocenes and OsO4), ωB97M-V is off by a mean of 0.31 Å³ (3.6%), which passes the limit of 6% that was set beforehand, as do its trends. Its mean signed error is -2.2%, and its largest is 0.93 Å³. Its differences between related molecules are 11% off, and 23 of the 23 that are clearly not zero have the right sign."], "vertical_ionisation_energy_eV": {"ωB97M-V": 10.34, "PBE0-D3(BJ)": 9.99, "r²SCAN-D4": 9.69, "B2GP-PLYP-D3(BJ)": 10.22, "CCSD(T)": 10.43}, "Hartree–Fock_orbitals_[binding_eV,kinetic_eV,electrons]": [[11.3, 27.6, 2, "moved to the ionisation energy"], [11.9, 27.5, 2], [12.7, 24.6, 4], [12.7, 29.7, 2], [13.1, 23.7, 4], [13.7, 22.6, 2], [14.2, 22.2, 4], [14.6, 25.7, 2], [14.7, 19.7, 2], [15.2, 22.9, 2], [16.0, 25.1, 2], [16.4, 21.6, 2], [17.0, 21.8, 2], [18.8, 17.4, 2], [18.8, 22.5, 2], [25.5, 33.5, 2], [27.3, 27.0, 2], [30.0, 14.8, 4], [30.8, 13.2, 4], [305.4, 435.8, 4]], "BEB_cross_section_Å²": {"12 eV": 0.233, "15 eV": 2.02, "20 eV": 7.19, "30 eV": 14.5, "50 eV": 20.5, "70 eV": 21.6, "100 eV": 20.9, "200 eV": 16.2, "500 eV": 9.3, "1000 eV": 5.58}, "its_peak": {"eV": 72, "Å²": 21.6}, "BEB_rate_coefficient_for_Maxwellian_electrons_m³_per_s": {"kT = 2 eV": {"value": 2.9e-16, "with_the_methods'_highest_and_lowest_ionisation_energies": [2.9e-16, 3.5e-16]}, "kT = 3 eV": {"value": 3.1e-15, "with_the_methods'_highest_and_lowest_ionisation_energies": [3.1e-15, 3.4e-15]}, "kT = 5 eV": {"value": 2.4e-14, "with_the_methods'_highest_and_lowest_ionisation_energies": [2.4e-14, 2.5e-14]}, "kT = 10 eV": {"value": 1.4e-13, "with_the_methods'_highest_and_lowest_ionisation_energies": [1.4e-13, 1.4e-13]}}, "on_G₀W₀'s_levels": {"G₀W₀_levels_[binding_eV,kinetic_eV,electrons,make-up]": [[10.6, 28.3, 2, "47% C 2p, 43% Cl 3p"], [11.2, 28.0, 2, "49% Cl 3p, 43% C 2p"], [11.8, 30.7, 2, "51% C 2p, 30% Cl 3p"], [12.1, 24.8, 6, "97% Cl 3p"], [12.4, 23.4, 2, "99% Cl 3p"], [12.9, 22.8, 2, "94% Cl 3p"], [13.3, 22.2, 4, "70% Cl 3p"], [13.7, 19.6, 2, "51% Cl 3p, 24% Si 3p"], [13.7, 26.1, 2, "64% Cl 3p"], [14.3, 22.9, 2, "83% Cl 3p"], [14.9, 25.5, 2, "59% C 2p, 34% H 1s"], [15.3, 21.6, 2, "52% Cl 3p"], [15.8, 21.6, 2, "44% C 2p, 21% Cl 3p"], [17.3, 17.3, 2, "44% Cl 3p, 25% Si 3s"], [17.3, 23.3, 2, "37% C 2p, 20% H 1s"], [22.1, 34.2, 2, "54% C 2s, 28% H 1s"], [23.5, 26.8, 2, "40% C 2s"], [25.4, 15.0, 4, "85% Cl 3s"], [26.1, 13.1, 4, "74% Cl 3s"], [279.6, 435.4, 4, "99% C 1s", "DFT's"]], "BEB_cross_section_Å²": {"12 eV": 0.283, "15 eV": 3.03, "20 eV": 9.06, "30 eV": 17.3, "50 eV": 23.5, "70 eV": 24.5, "100 eV": 23.3, "200 eV": 17.9, "500 eV": 10.2, "1000 eV": 6.09}, "its_peak": {"eV": 68, "Å²": 24.5}, "BEB_rate_coefficient_for_Maxwellian_electrons_m³_per_s": {"kT = 2 eV": 4.1e-16, "kT = 3 eV": 4.1e-15, "kT = 5 eV": 3.1e-14, "kT = 10 eV": 1.7e-13}, "agreement": "Its first level, at 10.60 eV, is 2% above ωB97M-V's vertical ionisation energy. Its peak is 13% above that on Hartree–Fock's levels, and its rate at kT = 3 eV is 33% above theirs."}, "in_ωB97M-V": {"dipole_moment_D": 0.04, "mean_polarisability_Å³": 18.3}, "atoms_in_ωB97X-D3(BJ)_Å": "Cl 0.000 0.000 0.000; Si 1.912 0.709 0.003; Cl 1.902 2.681 -0.514; C 3.089 -0.321 -1.028; Si 4.019 -0.646 0.566; Cl 4.070 -2.616 1.088; Cl 5.916 0.100 0.560; C 2.830 0.367 1.601; H 3.648 0.236 -1.780; H 2.642 -1.205 -1.483; H 3.266 1.244 2.078; H 2.265 -0.207 2.335", "run_times": ["ωB97X-D3(BJ) relaxations of a neutral species, with its vibrations, and its single points in four functionals and with spin–orbit coupling, and its ions at that structure, its Hartree–Fock orbitals and its dipole in small fields, in PySCF (12 atoms): 1,060 s on 8 vCPUs (AMD EPYC).", "ωB97X-D3(BJ) single points of a neutral and its cation, with the neutral's Hartree–Fock orbitals and G0W0 levels, in PySCF (12 atoms): 186 s on 8 vCPUs (Intel Xeon)."]}